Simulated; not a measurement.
{"step": "Mo(NH2)Cl4* → Mo(NH2)Cl3* + Cl*", "face": "β-Mo₂N(001)", "about": "Part of a network of reactions for the thermal atomic layer deposition of Mo2N on itself. The slab was cut from the crystal at rev-vdW-DF2's lattice (a = 4.244, c = 7.987 Å), and is 10.3 Å thick, with its lowest 67% of atoms held and Mo and N outermost. In rev-vdW-DF2 it had the lowest surface energy of 12 endings with the film's own formula, of 8 low-index faces that aren't polar, each in its smallest cell. In rev-vdW-DF2's tests of this slab with Cl, CO and an adatom, a finer k-mesh than the energies' moved an energy of adsorption by up to 0.03 eV (1.3%), a wider cell (where the site was the same) by 0.01 eV (0.4%), and more held layers by 0.01 eV (0.6%), where the percentages are of those energies' mean size. In rev-vdW-DF2 3.5% of the bulk crystal's phonon modes are imaginary, down to 125i cm⁻¹, so it may distort, though this slab didn't. By that functional's static energies this ending would take up more N wherever the film is stable, so a lone fragment here binds to a face that would probably be partly covered. Vibrations are taken on a rigid slab, so by the reduced mass the stretch of a bond to one of its N, other than H's, can be a quarter or more too low. The film is taken to be this form of the crystal, though it may grow in another, or be amorphous.", "method": "Plane-wave PAW DFT in our DFT code. rev-vdW-DF2 made the structures and vibrations, from starts that learned potentials proposed, and r²SCAN+rVV10, optB88-vdW and RPBE are single points on those structures. optB88-vdW is close kin to rev-vdW-DF2, so their agreement shows little, and RPBE has no dispersion, so it binds large fragments too weakly. A star marks what is adsorbed. Each fragment is alone in its cell on a clean face, where a film that grows is crowded and rough. Energies are electronic, with no zero-point energy unless they say so. The slab is Mo72N36, with its lowest 72 atoms held, in a cell of 1.08 nm² by 27.5 Å, with a dipole correction. Its k-mesh is 2×2 shifted for structures and 3×3 shifted for energies, which are extrapolated from a Gaussian smearing of 0.2 eV. Each energy had a search for lower electronic states. rev-vdW-DF2's also tested for a magnet, and the other methods have spin only where it found one. Wavenumbers are with the slab held still, so by the reduced mass the stretch of a bond to one of its atoms is too low, by up to about half where that atom is much the lighter. Reactants and products are each at their lowest found, and apart, from runs that aren't among those timed here. Atoms count as bonded within 1.22 times the sum of their covalent radii plus 0.1 Å, and hollows of different stacking aren't told apart.", "search": "The learned potential PET-MAD began 18 scans and 40 guesses with the bonds half made, and refined the lowest, which it also tried at 24 other places. Another learned potential climbed from 32 copies of the lowest tops. DFT tried 3 of the lowest paths, and a lower one may exist. Moves between sites and conformers are taken to be faster than the step. One calculator jumped between all these structures, which is the likely cause of any warning on its trajectory's energy.", "known_errors": ["Against 15 barriers of small molecules on Ru, Rh, Ir and NiAl, derived from measurements (three are those of functionals that match molecular beams, one of them RPBE), the mean absolute error was 0.41 eV (46% of the mean size) in rev-vdW-DF2, 0.50 (55%) in r²SCAN+rVV10, 0.35 (39%) in optB88-vdW and 0.16 (18%) in RPBE. On average rev-vdW-DF2 put the 7 from the gas 0.56 eV (77%) too low, the 5 splittings on the surface 0.29 eV (31%) too low and the 3 recombinations 0.28 eV (22%) too high. In rev-vdW-DF2, 29 differences between them of over 0.2 eV (0.87 on average) were 58% off, and 86% had the right sign. So rev-vdW-DF2 missed our pass mark (0.2 eV and 25%, with differences under 50% off and 85% right in sign). RPBE met it. Trends between faces are barely tested. No measured case had a halogen, a precursor or a large ligand, or was on Mo or a silicide.", "In all 26 whole reactions that were checked against tabulated enthalpies (of metal halides, carbonyls and RuO₄), all four methods put the way from the gaseous precursor to the film too far uphill, by a mean 1.6 to 1.9 eV a molecule (47% to 57% of the mean size). Their spread doesn't show this error, and how it's shared among the steps is unknown.", "A random 162 steps were searched again on PET-MAD alone, about three times as hard and from another seed. In rev-vdW-DF2 its top was over 0.1 eV lower (about 14% of a typical barrier) in 24, and that much higher in 11. Only 10 of the lower ones were converged saddles that lead to the products, and those were at most 0.5 eV lower.", "As a test of the program alone, VASP made r²SCAN+rVV10 single points on the same structures for 1099 steps of smaller fragments without spin. Its barriers differed from our DFT code's by a mean 0.004 eV (0.6% of their mean size), and by at most 0.03."], "outcome": "The top is a saddle that was converged on DFT's forces, with a negative curvature along its mode. DFT relaxations from its two sides gave the structures before and after it. Those could stop at 0.05 eV/Å, so either may be a shelf and no true minimum.", "top_above_the_reactants_eV": {"rev-vdW-DF2": 0.27, "r²SCAN+rVV10": 0.27, "optB88-vdW": 0.24, "RPBE": 0.29, "range": "0.05 eV, 19% of their mean size (0.03 eV without RPBE)"}, "reaction_energy_eV": {"rev-vdW-DF2": -0.7, "r²SCAN+rVV10": -0.74, "optB88-vdW": -0.7, "RPBE": -0.51, "range": "0.23 eV, 35% of their mean size (0.04 eV without RPBE)", "signs": "agree"}, "rates": {"about": "By transition-state theory, at kT/h over the highest in free energy of the top and the two sides, with no tunnelling, diffusion or count of equivalent paths. Where two fragments meet, a constant is per site, and is to be multiplied by both coverages. The adsorbate's atoms vibrate harmonically on a rigid slab, with imaginary modes and those under 50 cm⁻¹ raised to that, which understates the entropy of what is loosely bound.", "°C": [200, 300, 400], "forward": {"rev-vdW-DF2_zero_point_change_to_the_top_eV": -0.01, "rev-vdW-DF2_prefactor_over_the_top_at_300_°C_per_s": "6.3e+12", "log10_rate_constant_per_s": {"rev-vdW-DF2": [10.1, 10.6, 10.9], "r²SCAN+rVV10": [10.1, 10.6, 10.9], "optB88-vdW": [10.3, 10.8, 11.1], "RPBE": [9.8, 10.3, 10.7], "range": [0.5, 0.5, 0.4], "range_without_RPBE": [0.2, 0.2, 0.2]}}, "backward": {"rev-vdW-DF2_zero_point_change_to_the_top_eV": 0.01, "rev-vdW-DF2_prefactor_over_the_top_at_300_°C_per_s": "2.8e+12", "log10_rate_constant_per_s": {"rev-vdW-DF2": [2.1, 3.9, 5.1], "r²SCAN+rVV10": [1.6, 3.5, 4.8], "optB88-vdW": [2.3, 4.1, 5.3], "RPBE": [3.8, 5.3, 6.4], "range": [2.2, 1.8, 1.6], "range_without_RPBE": [0.7, 0.6, 0.5]}}}, "in_rev-vdW-DF2": {"apart": {"Mo(NH2)Cl4*": "Mo to 4 Mo; Cl to 1 Mo (×3); N to 1 Mo", "Mo(NH2)Cl3*": "Mo to 4 Mo; Cl to 1 Mo (×3); N to 1 Mo", "Cl*": "Cl to 2 Mo"}, "along_the_path": {"before": {"eV_against_the_top_on_the_structures_mesh": -0.27, "parting_Mo1–Cl2_Å": 2.48, "bonded": "Mo to 4 Mo; Cl to 1 Mo (×3); N to 1 Mo"}, "top": {"eV_against_the_top_on_the_structures_mesh": 0.0, "parting_Mo1–Cl2_Å": 2.97, "bonded": "Mo to 4 Mo; Cl to 2 Mo; Cl to 1 Mo (×2); N to 1 Mo"}, "after": {"eV_against_the_top_on_the_structures_mesh": -0.36, "parting_Mo1–Cl2_Å": 4.46, "bonded": "Mo to 4 Mo; Cl to 3 Mo; Cl to 1 Mo (×2); N to 1 Mo"}}, "at_the_top": {"bonds_to_the_slab_Å": {"Mo1–Mo(s)": [2.86, 2.88, 2.97, 3.06], "Cl2–Mo(s)": [2.46, 2.84], "Cl3–Mo(s)": [2.43], "Cl5–Mo(s)": [2.43], "N6–Mo(s)": [2.14]}, "own_bonds_Å": {"Mo1–Cl2": 2.97, "Mo1–Cl3": 2.44, "Mo1–Cl4": 2.36, "Mo1–Cl5": 2.45, "Mo1–N6": 2.08, "N6–H7": 1.03, "N6–H8": 1.03}, "bader_charge_e": -1.36, "bader_charges_e": {"Mo1": 1.22, "Cl2": -0.58, "Cl3": -0.55, "Cl4": -0.53, "Cl5": -0.54, "N6": -1.13, "H7": 0.37, "H8": 0.38}, "work_function_eV": {"clean": 4.15, "with_it": 5.11}, "d_band_centre_of_the_bonded_atoms_when_clean_eV": -0.31, "moment_of_the_cell_μB": 0.76, "largest_move_of_a_slab_atom_Å": 0.27, "wavenumbers_cm-1": "80i 63 69 98 102 112 140 150 151 221 229 250 253 283 298 338 441 511 630 796 820 1491 3323 3402", "structure_Å": "Mo1 0.00 0.00 1.85; Cl2 1.80 2.37 1.88; Cl3 -1.78 1.64 2.16; Cl4 0.22 0.24 4.19; Cl5 1.67 -1.76 2.21; N6 -1.40 -1.53 1.91; H7 -2.27 -1.24 2.39; H8 -1.05 -2.37 2.38; Mo(s) 1.39 1.28 -0.30; Mo(s) -1.53 -1.66 -0.22; Mo(s) 1.40 -1.64 -0.21; Mo(s) -1.59 1.21 -0.23; Mo(s) 1.49 4.22 -0.25"}}, "doubts": ["Some of these results are doubtful; see the notes after them."], "notes_on_the_results": {"doubts": ["Mo(NH2)Cl4* has a moment in r²SCAN+rVV10 that differs from rev-vdW-DF2's by over 2 μB, so that energy may include the slab's own magnetism.", "Mo(NH2)Cl3* has a moment in r²SCAN+rVV10 that differs from rev-vdW-DF2's by over 2 μB, so that energy may include the slab's own magnetism.", "The top has a moment in r²SCAN+rVV10 that differs from rev-vdW-DF2's by over 2 μB, so that energy may include the slab's own magnetism."]}, "run_times": ["a search for a fragment's poses with the learned potential PET-MAD (116 atoms): 889 s on 16 vCPUs (AMD EPYC).", "a search for a step's saddles with the learned potential PET-MAD (116 atoms): 498 s on 16 vCPUs (AMD EPYC).", "rev-vdW-DF2 search for a saddle and its ends in our DFT code, with the learned potential PET-MAD choosing the steps (116 atoms): 4,239 s on 16 vCPUs (Intel Xeon).", "rev-vdW-DF2 relaxation of a slab in our DFT code (108 atoms): 56 s on 16 vCPUs (AMD EPYC).", "rev-vdW-DF2 single point on a slab in our DFT code, with a search for lower electronic states, 2 runs (108 atoms): 31 to 1,487 s each on 16 vCPUs (AMD EPYC, Intel Xeon).", "r²SCAN+rVV10 single point on a slab in our DFT code, with a search for lower electronic states (108 atoms): 227 s on 16 vCPUs (AMD EPYC).", "optB88-vdW single point on a slab in our DFT code, with a search for lower electronic states (108 atoms): 95 s on 16 vCPUs (Intel Xeon).", "RPBE single point on a slab in our DFT code, with a search for lower electronic states (108 atoms): 122 s on 16 vCPUs (Intel Xeon).", "searches for saddles and their ends with a learned potential, and not DFT (116 atoms): 28 s on one shared H100.", "rev-vdW-DF2 single point on a slab in our DFT code, with a search for lower electronic states (116 atoms): 407 s on 32 vCPUs (Intel Xeon).", "r²SCAN+rVV10 single point on a slab in our DFT code, with a search for lower electronic states (116 atoms): 960 s on 32 vCPUs (AMD EPYC).", "optB88-vdW single point on a slab in our DFT code, with a search for lower electronic states (116 atoms): 359 s on 32 vCPUs (Intel Xeon).", "RPBE single point on a slab in our DFT code, with a search for lower electronic states (116 atoms): 587 s on 32 vCPUs (Intel Xeon).", "rev-vdW-DF2 force constants of an adsorbate by finite differences in our DFT code, 2 runs (116 atoms): 1,124 to 1,521 s each on 16 vCPUs (AMD EPYC, Intel Xeon)."]}